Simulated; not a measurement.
{"formula": "LiCrBr4", "space_group": "P2/m", "property": "refractive index and optical absorption", "method": {"name": "r²SCAN+U+rVV10 by independent particles, moved to HSE06's gap, without excitons, local fields, phonons or spin–orbit coupling", "program": "dft", "known_error": "We have no test on magnets, and in our tests on 54 other crystals with direct gaps over 1.2 eV, it missed the refractive index measured below the gap by 3% on average."}, "notes": ["In a magnet one shift for all transitions is crude, and those within an ion's own shell, which colour many such crystals, are missing. Local fields would lower the index and the absorption most for light polarised perpendicular to its layers. In our tests on four layered semiconductors, that index less the one within the layers was 0.2 to 0.6 too high, so a large birefringence may be half the real one, and a small one many times too small or of the wrong sign.", "The onsets share the error of HSE06's gap. In our tests on 44 magnetic insulators of 3d metals, HSE06 missed the measured gap, mostly an edge of absorption, by 0.7 eV on average, and was usually too wide.", "The remaining notes are on the crystal's structure and ground state.", "In our tests on five chlorides and bromides, the gap in r²SCAN with a U was up to 1.5 eV too narrow.", "r²SCAN+U+rVV10 can choose the wrong magnetic order, or give one to a crystal that really has none."], "caution": "Some of these results are doubtful; see the notes after them.", "structure": {"cell": {"a": 6.07, "b": 3.701, "c": 6.519, "beta": 89.93}, "sites": [["Li", "1a", 0, 0, 0], ["Cr", "1f", 0, 0.5, 0.5], ["Br", "2m", 0.2369, 0, 0.3475], ["Br", "2n", 0.2382, 0.5, 0.8127]], "relaxed_in": "r²SCAN+U+rVV10 (U = 1 eV on Cr)", "starting_structure": "a calculated one from the Alexandria database"}, "values": {"refractive_index_at_long_wavelengths": 2.09, "electronic_permittivity": 4.37, "refractive_index_at_589_nm": 2.22, "refractive_index_at_589_nm_by_polarisation": {"at 34° from a": 2.18, "at 34° from c": 2.22, "along b": 2.25}, "birefringence_at_long_wavelengths": 0.064, "birefringence_at_589_nm": 0.071, "abbe_number": null, "onset_of_direct_absorption_at_1_per_μm_eV": 2.84, "onset_above_band_gap_eV": 0.37, "onset_of_direct_absorption_at_10_per_μm_eV": 2.97, "direct_absorption_at_589_nm_per_μm": 0, "efficiency_of_an_ideal_solar_cell_0.5_μm_thick_by_direct_absorption_percent": 5.5}, "ground_state": {"method": "r²SCAN+U+rVV10", "program": "dft", "energy_above_hull_meV_per_atom": 23, "magnetic_order": "antiferromagnetic"}, "notes_on_the_results": {"notes": ["Every transition is moved up by 0.94 eV, which makes the least direct gap 2.83 eV, as in HSE06. The band gap in HSE06 is 2.47 eV, and without phonons nothing is absorbed between the two.", "The transition across r²SCAN+U+rVV10's least direct gap is forbidden or nearly so: its Kane energy 2|p|²/m is under 0.01 eV. The first transition at that point whose mean Kane energy is 1 eV or more lies 1.21 eV higher.", "Some polarisation reaches 1 per μm at 2.83 eV, and at 2.97 eV all of them do, a spread of 0.14 eV. The first polarisation lies at 15° from a and the last at 26° from c, 79° apart.", "Up to 10 eV, the mean ε₂, smoothed by 0.1 eV, has peaks of 2.4 at 3.5 eV, 4.5 at 5.0 eV and 3.6 at 6.4 eV.", "The mean index rises by 0.1448 from 656 to 486 nm, for an Abbe number of 8.4, which doesn't count, since with phonons the crystal would absorb some of that light across its indirect gap.", "Sunlight (AM1.5G) offers 6.6 mA/cm² above the band gap of 2.47 eV, of which a film 500 nm thick on a mirror, with no reflection at its front, absorbs 2.8 by direct transitions. With only the radiative loss of a perfect absorber with that gap, a film's efficiency would be 5.5%. With so indirect a gap a real film also absorbs with a phonon's help, as silicon does, and could be far more efficient."]}, "run_times": {"this_property": ["HSE06 single point with band energies (12 atoms, 24 k-points, bands at 5 k-points, spin-polarised): 21 s on 16 vCPUs (AMD EPYC).", "r²SCAN+U+rVV10 single point with independent-particle optics (12 atoms, 120 k-points, 30-point k-mesh for the optics, 109 bands, k·p interpolation between the k-points, spin-polarised): 40 s on 16 vCPUs (Intel Xeon).", "r²SCAN+U+rVV10 single point with independent-particle optics (12 atoms, 120 k-points, 1 k-point for the optics, 32 empty bands, spin-polarised): 22 s on 16 vCPUs (Intel Xeon).", "Together these used 22 vCPU-minutes."]}}